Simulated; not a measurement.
{"formula": "Sr2NiO4", "space_group": "Fd-3m", "property": "surface energy and work function", "of": {"face": "(3 1 1)", "terminations": ["3 O, with Ni at 0.27 Å beneath it as cut", "O, with Sr at 0.53 Å beneath it as cut"]}, "method": {"name": "r²SCAN on a slab", "program": "dft", "known_error": "In our r²SCAN tests on four faces of Fe and Ni, work functions were 0.25 to 1.0 eV too low, and Fe's mean surface energy matched measurement; other magnets' are untested."}, "notes": ["The slab was started in the crystal's magnetic order, and no other was tried at the face.", "The surface stress is rough: in our test on one face of a metal, it went from 0.8 to 1.9 N/m with the mesh and the thickness.", "The moments are sizes, for each element's outermost atoms, however deep those lie. Each is within a sphere whose radius is about 0.4 of its atom's shortest bond, so a change in that bond at the face changes the value by that alone.", "The cut breaks 16.1 Sr–O (2.50 Å) and 1.3 Ni–O (1.85 Å) bonds per nm², for the two new faces together.", "The slab's two sides differ, so its energy and stress are their means, and any pair of numbers is in the order of the terminations.", "The slab's atoms weren't shaken in DFT, so any distortion that orders the orbitals at the face may have been missed. In our tests with a U on six faces whose ions have a choice of orbitals, shaking lowered two surface energies, by 12 and 23%.", "The slab is bare and stoichiometric. A learned potential (PET-OMat) chose its cut and starting positions, from which r²SCAN relaxed it, with its middle held. A reconstruction may have been missed, and no other thickness was tried.", "The remaining notes are on the crystal's structure and ground state.", "Without a U, r²SCAN can turn an insulating oxide or halide with moments into a metal.", "r²SCAN can give a metal moments that are too large, or that the real one lacks, and can choose the wrong order."], "caution": "Some of these results are doubtful; see the notes after them.", "values": {"mean_surface_energy_J_per_m2": null, "work_function_eV": [4.27, 3.04], "mean_tensile_surface_stress_averaged_over_directions_N_per_m": -0.6, "outer_atoms_move_out_from_slab_middle_A": [{"O": {"least": -0.03, "greatest": 0.16}}, {"O": -0.19}], "moment_within_spheres_of_topmost_atoms_μB": [{"O": 0.53, "Ni": 1.88}, {"O": 0.04, "Ni": 1.74}], "their_moment_within_spheres_in_the_crystal_μB": [{"O": 0.39, "Ni": 2.03}, {"O": 0.39, "Ni": 2.03}]}, "structure": {"origin_choice": 2, "cell": {"a": 9.485}, "sites": [["Sr", "16c", 0, 0, 0], ["Ni", "8b", 0.375, 0.375, 0.375], ["O", "32e", 0.2626, 0.2626, 0.2626]], "relaxed_in": "r²SCAN", "starting_structure": "a calculated one from the Open Quantum Materials Database", "slab": {"atoms": 56, "thickness_A": 11.4, "surface_cell": {"a": 6.71, "b": 11.62, "gamma": 106.8}}}, "ground_state": {"method": "r²SCAN", "program": "dft", "energy_above_hull_meV_per_atom": 452, "magnetic_order": "ferromagnetic"}, "notes_on_the_results": {"notes": ["Relaxed in a learned potential, the crystal would itself distort in this face's cell. That may have lowered the surface energy by up to 0.73 J/m², so it isn't given as a value. The slab's free planes may have distorted too, so its other values are less sure.", "Relaxing forms new O–O bonds of 1.42 Å.", "It moves Sr atoms by up to 2.6 Å, so the values are of a face that has rearranged, and may no longer end as it was cut.", "The atoms of so soft a crystal can stay where the learned potential left them, with forces under the limit, so the outer atoms' moves are unsure.", "In r²SCAN+U (U = 2.4 eV on Ni) the crystal is a metal. Here it's relaxed and cut without the U, which our slabs keep only for closed shells, or for magnets with a clear gap. The slab's d or f electrons may still have settled in other orbitals than the crystal's, which isn't checked directly.", "The remaining notes are on the crystal's structure and ground state.", "Another structure of this formula, one built by analogy with a form of Sr₂FeO₄, in space group I4/mmm, lies 396 meV per atom below the crystal.", "The Ni ions lie on a symmetry axis and, by a rough count from the net moment, may have their d level partly filled. Uniform strains that split it led to no clearly lower state, but no run started from a Jahn–Teller distortion that alternates from ion to ion. So r²SCAN could have missed a gap that needs such a distortion, or an order of the orbitals or charges."]}, "run_times": {"this_property": ["The learned potential PET-OMat, first guess at the structure, which DFT may not use (14 atoms): 10 s on 4 vCPUs (AMD EPYC).", "The learned potential PET-OMat, screening and relaxations of candidate slabs, 5 runs: from 2.4 min (at most 96 atoms, 1 face) to 9.9 min (at most 96 atoms, 7 faces) on 16 vCPUs (AMD EPYC), summing to 23 min.", "r²SCAN relaxation in a fixed cell, 3 runs (spin-polarised, cell with vacuum): from 6.2 min (56 atoms, 36 k-points, 7 steps) to 11 min (70 atoms, 16 k-points, 13 steps) on 16 vCPUs (AMD EPYC), summing to 27 min.", "r²SCAN single point, 6 runs (spin-polarised): from 2.2 min (14 atoms, 930 k-points) to 8.4 min (70 atoms, 30 k-points, cell with vacuum) on 16 vCPUs (AMD EPYC), summing to 26 min.", "Together these used 20 vCPU-hours.", "These runs were for 3 cuts of its faces together."]}}